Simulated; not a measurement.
{"formula": "Hf2(CN2)N2", "space_group": "P-3m1", "property": "point defect", "of": {"defect": "N vacancy", "site": ["N", "2d", "1/3", "2/3", 0.6057]}, "method": {"name": "DD-RSH-CAM supercell at one k-point, with the atoms held where r²SCAN left them after a search in PBEsol, and corrected for its size", "program": "VASP 6.6.1, with our DFT code for the band gap and the permittivities, and pydefect 0.10.1 for the correction", "known_error": "Seven anion vacancies' levels were 0.2 eV from measured ones on average."}, "notes": ["The remaining notes are on the crystal's structure and ground state.", "The gap in r²SCAN is typically 20 to 30% too narrow, by our tests."], "caution": "Some of these results are doubtful; see the notes after them.", "structure": {"cell": {"a": 3.515, "c": 8.04}, "sites": [["Hf", "2d", "1/3", "2/3", 0.3358], ["C", "1a", 0, 0, 0], ["N", "2c", 0, 0, 0.1524], ["N", "2d", "1/3", "2/3", 0.6057]], "relaxed_in": "r²SCAN", "starting_structure": "a calculated one, made by putting other elements into a structure from the Materials Project or the Crystallography Open Database and relaxing it with the learned potential PET-OMat"}, "values": {"host_band_gap_eV": 3.99, "stable_charges": [3, 2, 1, -1, -3], "further_charges_may_be_stable": true, "transition_levels": [{"charges": "+3/+2", "above_valence_band_eV": 1.35, "below_conduction_band_eV": 2.64}, {"charges": "+2/+1", "above_valence_band_eV": 1.78, "below_conduction_band_eV": 2.2}, {"charges": "+1/-1", "above_valence_band_eV": 3.42, "below_conduction_band_eV": 0.56}, {"charges": "-1/-3", "above_valence_band_eV": 3.74, "below_conduction_band_eV": 0.25}]}, "ground_state": {"method": "r²SCAN", "program": "our DFT code", "energy_above_hull_meV_per_atom": 0, "magnetic_order": "none"}, "notes_on_the_results": {"notes": ["Charges from +3 to −3 were calculated, in a supercell of 63 atoms whose images lie 10.1 Å apart. There, at one mean-value k-point, away from Γ, VASP relaxed 19 defect structures with PBEsol, and then, with r²SCAN, the best at each charge that the defect held. A relaxation stops, often at its first step in the second functional, once it is predicted to gain under 4 meV more in the first or 8 meV in the second, and that gain is counted. One that runs out of steps may have up to 50 meV left. The size correction (after Kumagai and Oba) uses a static permittivity of 16.9 to 18.3 by axis. Of two sites it is on the one that is lowest at a charge of +3, by 1.61 eV in PBEsol. Its other charges were started only there, and on another site its levels may differ.", "VASP then ran DD-RSH-CAM on seven of the defect's structures and on the perfect cell, with the atoms held. Those are the states that were stable in r²SCAN or might become so, and the hybrid hasn't tested any other charge. The valence-band top is the perfect cell's highest level, moved by r²SCAN's step from its k-point to the true top, and the gap of 4.0 eV is DD-RSH-CAM's by our DFT code. These values leave out spin–orbit coupling, which hardly changes the ground state's gap. DD-RSH-CAM's share of exact exchange falls from 100% at short range to 17% at long range, which is the inverse of the crystal's electronic permittivity, and is half way between at 0.3 Å. Where a band edge is made of d levels whose shell isn't full, DD-RSH-CAM's gap can be far too wide: by 1 to 3 eV in the monoxides from MnO to NiO (Liu et al., 2020, J. Phys.: Condens. Matter 32, 015502). In our tests it is 0.7 eV too wide in TiO₂, whose shell is empty, and in LiCoO₂, whose cobalt has no moment, it is 6.5 eV where HSE06 gives 4.2.", "As the Fermi level rises through the gap, the defect's charge seems to go from +3 to +2, then +1, then −1, then −3. (+3/+2) lies 1.35 eV above the valence-band top and 2.64 eV below the conduction-band bottom. (+2/+1) lies 1.78 eV above the valence-band top and 2.20 eV below the conduction-band bottom. (+1/−1) lies 3.42 eV above the valence-band top and 0.56 eV below the conduction-band bottom. It takes more than one electron at once, but there the charge 0 lies 0.02 eV higher, so near that a negative U isn't shown. (−1/−3) lies 3.74 eV above the valence-band top and 0.25 eV below the conduction-band bottom. It takes more than one electron at once, but there the charge −2 lies 0.06 eV higher, so near that a negative U isn't shown.", "Counting from the valence-band top, the study from r²SCAN's energies, in HSE06's gap of 3.5 eV, has (+3/+2) at 1.03 eV; (+2/+1) at 1.50 eV; (+1/0) at 3.13 eV; (0/−1) at 3.17 eV; (−1/−2) at 3.48 eV; (−2/−3) at 3.49 eV. That puts (+3/+2) 2.52 eV, (+2/+1) 2.05 eV, (+1/0) 0.41 eV, (0/−1) 0.38 eV, (−1/−2) 0.07 eV and (−2/−3) 0.05 eV below HSE06's conduction-band bottom.", "At a charge of +3, its 4 nearest Hf (at first 2.08 to 2.17 Å away) move about 0.2 Å outwards. At a charge of +2, with one unpaired electron and 71% of the atoms' spin on three Hf, its 4 nearest Hf (at first 2.08 to 2.17 Å away) move about 0.1 Å outwards. At a charge of +1, its 4 nearest Hf (at first 2.08 to 2.17 Å away) move about 0.05 Å outwards. At a charge of −1, its 4 nearest Hf (at first 2.08 to 2.17 Å away) move about 0.05 Å inwards. At a charge of −3, its 4 nearest Hf (at first 2.08 to 2.17 Å away) move about 0.15 Å inwards.", "That near the conduction-band bottom, and at so high a charge, (−1/−3) may not lie in the gap at all, given the error of the correction for the cell's size.", "The study in r²SCAN has these doubts, which the hybrid hasn't tested. A separate search, for the crystal's doping limits, found this defect lower, with a formation energy at the valence-band top of 0.16 eV at a charge of +1 and 6.66 eV at −1, though perhaps on another site. So a stable charge or a level may be missing or wrong here.", "In r²SCAN another spin lay about as low at a charge of −2 and −3. The hybrid wasn't run with that spin, so such a charge may be more stable than it seems here."]}, "run_times": {"this_property": ["Our DFT code, r²SCAN DFPT permittivity and Born charges with their ground state (7 atoms, 144 k-points, further k-points of its own for the field's response): 27 s on 4 vCPUs (AMD EPYC).", "Our DFT code, RPA@r²SCAN dielectric matrix at one q-point with its ground state (7 atoms, 9 k-points, 772 empty bands, 150 eV screening cutoff): 9 s on 4 vCPUs (AMD EPYC).", "Our DFT code, DD-RSH-CAM single point (7 atoms, 144 k-points): 36 s on 16 vCPUs (AMD EPYC).", "Our DFT code, DD-RSH-CAM's screened stand-in single point with band energies (7 atoms, 144 k-points, bands at 1 k-point): 37 s on 16 vCPUs (AMD EPYC).", "Our DFT code, r²SCAN single point (7 atoms, 144 k-points): 6 s on 4 vCPUs (AMD EPYC).", "Our DFT code, HSE06 single point with band energies (7 atoms, 144 k-points, bands at 1 k-point): 23 s on 16 vCPUs (AMD EPYC).", "Our DFT code, r²SCAN single point with band energies (7 atoms, 243 k-points, bands at 4 k-points): 6 s on 4 vCPUs (AMD EPYC).", "Our DFT code, r²SCAN DFPT Γ-point phonons, permittivity and Born charges with their ground state (7 atoms, 144 k-points, further k-points of its own for the field's response): 16 s on 16 vCPUs (AMD EPYC).", "pydefect, finite-size charge corrections, 31 runs: 2 to 4 s each on 4 vCPUs, summing to 86 s.", "Its runs, timed or not, include those on the perfect crystal, and the semilocal search for the defect's structures."]}}